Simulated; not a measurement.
{"formula": "V(SO4)F", "space_group": "P-1", "property": "magnetic ground state among collinear orders", "method": {"name": "r²SCAN+U (U = 1 eV on V)", "program": "dft", "known_error": "On oxides and halides with a U in our tests, it told rightly whether a magnet has a net moment or is an antiferromagnet in 158 of 184, missed measured ordered moments by 0.3 μB on average, and gave an order to 10 of 11 that really have none. Its competing phases and elements may have used any of our builds. Put on one zero, their energies agreed within 0.13 meV per atom in nine of ten, but about one magnetic run in fifty ended in another state."}, "notes": ["The moments are spins alone, and a site's is that within a sphere whose radius is about 0.4 of its atom's shortest bond.", "A label such as V1 counts that element's sites, in the structure's order.", "In our tests on oxides, the gap in r²SCAN with a U missed measured ones by 0.5 eV on average, and was about as often too wide as too narrow."], "caution": "Some of these results are doubtful; see the notes after them.", "structure": {"cell": {"a": 5.151, "b": 5.187, "c": 7.269, "alpha": 108.18, "beta": 109.31, "gamma": 95.24}, "sites": [["V", "1a", 0, 0, 0], ["V", "1b", 0, 0, 0.5], ["S", "2i", 0.3336, 0.6343, 0.2622], ["O", "2i", 0.1314, 0.6699, 0.37], ["O", "2i", 0.2692, 0.761, 0.1022], ["O", "2i", 0.3113, 0.3322, 0.1634], ["O", "2i", 0.3788, 0.2468, 0.582], ["F", "2i", 0.112, 0.9425, 0.7644]], "relaxed_in": "r²SCAN+U (U = 1 eV on V)", "starting_structure": "a guess, made by putting other elements into another crystal's structure, and relaxing or resizing it with learned potentials"}, "values": {"magnetic_order": "ferromagnetic", "kind_of_order_is_decided_in_this_method": false, "net_moment_μB_per_formula_unit": 2.0, "magnetisation_T": 0.27, "site_moments_μB": {"V1": 1.54, "V2": 1.54}, "list_of_orders": [{"order": "spins opposed in none of the V1–V2 pairs at 3.63 Å, all of the V1–V1 pairs at 5.15 Å and all at 5.19 Å", "energy_meV_per_magnetic_atom": 0.0}, {"order": "parallel spins", "energy_meV_per_magnetic_atom": 0}, {"order": "spins opposed in none of the V1–V2 pairs at 3.63 Å, none of the V1–V1 pairs at 5.15 Å and all at 5.19 Å", "energy_meV_per_magnetic_atom": 0.7}, {"order": "spins opposed in all of the V1–V2 pairs at 3.63 Å, none of the V1–V1 pairs at 5.15 Å and all at 5.19 Å", "energy_meV_per_magnetic_atom": 7.9}]}, "ground_state": {"method": "r²SCAN+U", "program": "dft", "energy_above_hull_meV_per_atom": 0}, "notes_on_the_results": {"notes": ["By their coarse meshes of k-points, the list's energies can be several meV off.", "The magnetic order is undecided, since the lowest states are too close to rank with confidence. One of them has opposed spins and no net moment, and the values are for another.", "This is the lowest state found from 14 collinear starts. The list's distances and energies, per V, are from rougher runs with fewer k-points, on the structure relaxed from parallel spins. With the full k-points, and relaxed only where that promised a gain, the best other state lies within 0.1 meV per V of it. The gap depends on the order: in r²SCAN+U and on the same k-points, another state, with opposed spins and no net moment, has a gap that is 0.28 eV wider. The list leaves out further states, from +0.8 up.", "The electrons with a U may settle in several states, and this is the lowest that a search found in this cell."]}}